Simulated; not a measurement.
{"formula": "Rb3PbIn3O8", "space_group": "R-3m", "property": "refractive index and optical absorption", "method": {"name": "r²SCAN by independent particles, moved to HSE06's gap, without excitons, local fields, phonons or spin–orbit coupling", "program": "dft", "known_error": "In our tests on 54 crystals with direct gaps over 1.2 eV, it missed the refractive index measured below the gap by 3% on average, while Abbe numbers were about a quarter too high, and absorption near the edge was often only half the measured."}, "notes": ["If p, d or f levels of Pb form a band edge, spin–orbit coupling mixes them, which can brighten a weak or forbidden transition, though not one that parity forbids, and can shrink the spread between polarisations.", "The onsets share the error of HSE06's gap. In our tests on 31 oxides and halides of Zn, Cd, Ga, In, Ge, Sn or Sb, HSE06's gap was nearly always narrower than the measured one, by 0.55 eV on average.", "The remaining notes are on the crystal's structure and ground state.", "The gap of an oxide of Zn, Cd, In or tetravalent Sn in r²SCAN is often half the real one."], "values": {"refractive_index_at_long_wavelengths": 1.9, "electronic_permittivity": 3.6, "refractive_index_at_589_nm": 1.95, "refractive_index_at_589_nm_by_polarisation": {"across c": 1.99, "along c": 1.88}, "birefringence_at_long_wavelengths": 0.096, "birefringence_at_589_nm": 0.105, "abbe_number": 21, "onset_of_direct_absorption_at_1_per_μm_eV": 3.43, "onset_above_band_gap_eV": 0.38, "onset_of_direct_absorption_at_10_per_μm_eV": 4.02, "direct_absorption_at_589_nm_per_μm": 0, "efficiency_of_an_ideal_solar_cell_0.5_μm_thick_by_direct_absorption_percent": 1.6}, "structure": {"cell": {"a": 6.637, "c": 19.614}, "sites": [["Rb", "9d", 0.5, 0, 0.5], ["In", "9e", 0.5, 0, 0], ["Pb", "3a", 0, 0, 0], ["O", "6c", 0, 0, 0.2771], ["O", "18h", 0.1653, 0.8347, 0.0571]], "relaxed_in": "r²SCAN", "starting_structure": "a guess, made by putting other elements into a known structure and scaling its cell"}, "ground_state": {"method": "r²SCAN", "program": "dft", "energy_above_hull_meV_per_atom": 2, "magnetic_order": "none"}, "notes_on_the_results": {"notes": ["Every transition is moved up by 0.85 eV, which makes the least direct gap 3.08 eV, as in HSE06. The band gap in HSE06 is 3.04 eV, and without phonons nothing is absorbed between the two.", "The transition across r²SCAN's least direct gap, at Γ, is forbidden or nearly so: its Kane energy 2|p|²/m is under 0.01 eV. The first transition at that point whose mean Kane energy is 1 eV or more lies 0.33 eV higher.", "Direct absorption that is under 1 per μm, but can still matter in a thick piece, begins at the least direct gap of 3.08 eV.", "Some polarisation reaches 1 per μm at 3.41 eV, and at 3.50 eV all of them do, a spread of 0.09 eV. By axis, it is first reached at 3.50 eV across c and 3.41 eV along c.", "Up to 10 eV, the mean ε₂, smoothed by 0.1 eV, has peaks of 2.0 at 4.6 eV, 3.7 at 7.4 eV and 4.0 at 9.1 eV.", "Sunlight (AM1.5G) offers 1.6 mA/cm² above the band gap of 3.04 eV, of which a film 500 nm thick on a mirror, with no reflection at its front, absorbs 0.6. With only the radiative loss of a perfect absorber with that gap, a film's efficiency would be 1.6%."]}, "run_times": {"this_property": ["HSE06 single point with band energies (15 atoms, 50 k-points, bands at 2 k-points): 36 s on 16 vCPUs (Intel Xeon).", "r²SCAN single point with independent-particle optics (15 atoms, 108 k-points, 115 bands, k·p interpolation between the k-points): 66 s on 4 vCPUs (Intel Xeon).", "r²SCAN single point with independent-particle optics (15 atoms, 108 k-points, 1 k-point for the optics, 23 empty bands): 20 s on 4 vCPUs (Intel Xeon).", "Together these used 15 vCPU-minutes."]}}